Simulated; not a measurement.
{"series": "A molecule parts over two of the surface's atoms (the etchant: HBr; the proton's relay: none; the surface: bare GaAs(110); the atoms to which its halves are drawn: Ga and As; the earlier steps' gas: HBr)", "what_changes": "the number of earlier steps on that atom", "about": "These values are gathered from the members' own records, and the series may have further members that aren't given here. A pair of members is compared in the methods that have both. The methods disagree on it if two put it in opposite orders, each by more than any stated margin, and it's otherwise too close to tell if one is within that margin. Signs are counted likewise. A percentage is null where the mean size is within the margin. Agreement between methods doesn't show that they're right.", "quantities": [{"quantity": "the adsorption energy, in eV", "methods_and_checks": ["Plane-wave PAW DFT on slabs in VASP 6.6.1, with no zero-point terms. A learned potential proposed the structures, r²SCAN+rVV10 converged them, and any other method is a single point on those. This sort of step hasn't been checked against measurements. Where 17 saddles from the same search were set against experiments, mostly for small molecules on silicon and metals, r²SCAN+rVV10's energy from the gas was off by 0.38 eV on average (70% of their mean size), and too low in 16. These checks, and any counts of repeated searches, are from calculations in our DFT code, another code. The quickest 26 of 28 steps that were searched afresh in both codes had the same sort of outcome, though in one a search found only a part of the path. Their r²SCAN+rVV10 barriers and other energies differed by a mean 0.018 eV (under 2%), and by at most 0.05 eV but for two reaction energies (0.13 and 0.28 eV), whose searches probably found different products. The other 2 weren't compared. RPBE has no dispersion term, so can put a state that dispersion binds, as it does a large adsorbed molecule, far too high. The methods' agreement is therefore also counted without it."], "members": [{"member": "0", "r²SCAN+rVV10": -0.39, "HSE06-D3(BJ)": -0.46, "rev-vdW-DF2": -0.34, "RPBE": 0.08}, {"member": "1", "note": "Its own record lists a doubt. Its path starts with one bond already parted, for which no saddle was located. On its path the gas has already split at other atoms by the path's start, at -1.41 eV in r²SCAN+rVV10, and the way on to the named cation is uphill. In its path's product the new halogen also bridges to a second cation, Ga50.", "r²SCAN+rVV10": -0.86, "HSE06-D3(BJ)": -0.9, "rev-vdW-DF2": -0.79, "RPBE": -0.22}, {"member": "2", "note": "Its own record lists a doubt.", "r²SCAN+rVV10": -0.46, "HSE06-D3(BJ)": -0.55, "rev-vdW-DF2": -0.45, "RPBE": 0.05}], "agreement": {"margin": 0.03, "all methods but RPBE": {"on_each_member's_sign": {"agree": 3, "disagree": 0}, "on_each_pair's_order": {"agree": 3, "disagree": 0}}, "all methods": {"on_each_member's_sign": {"agree": 1, "disagree": 2}, "on_each_pair's_order": {"agree": 2, "disagree": 0, "too_close_to_tell": 1}}, "HSE06-D3(BJ) against r²SCAN+rVV10": {"on_each_member's_sign": {"agree": 3, "disagree": 0}, "on_each_pair's_order": {"agree": 3, "disagree": 0}, "mean_difference": -0.0667, "mean_absolute_difference_as_percent_of_the_mean_size": 11.7, "mean_absolute_difference_in_changes_between_members_as_percent_of_their_mean_size": 10.6}, "rev-vdW-DF2 against r²SCAN+rVV10": {"on_each_member's_sign": {"agree": 3, "disagree": 0}, "on_each_pair's_order": {"agree": 3, "disagree": 0}, "mean_difference": 0.0433, "mean_absolute_difference_as_percent_of_the_mean_size": 7.6, "mean_absolute_difference_in_changes_between_members_as_percent_of_their_mean_size": 12.8}, "RPBE against r²SCAN+rVV10": {"on_each_member's_sign": {"agree": 1, "disagree": 2}, "on_each_pair's_order": {"agree": 2, "disagree": 0, "too_close_to_tell": 1}, "mean_difference": 0.54, "mean_absolute_difference_as_percent_of_the_mean_size": 94.7, "mean_absolute_difference_in_changes_between_members_as_percent_of_their_mean_size": 36.2}}}, {"quantity": "the reaction energy, in eV", "methods_and_checks": ["Plane-wave PAW DFT on slabs in VASP 6.6.1, with no zero-point terms. A learned potential proposed the structures, r²SCAN+rVV10 converged them, and any other method is a single point on those. This sort of step hasn't been checked against measurements. Where 17 saddles from the same search were set against experiments, mostly for small molecules on silicon and metals, r²SCAN+rVV10's energy from the gas was off by 0.38 eV on average (70% of their mean size), and too low in 16. These checks, and any counts of repeated searches, are from calculations in our DFT code, another code. The quickest 26 of 28 steps that were searched afresh in both codes had the same sort of outcome, though in one a search found only a part of the path. Their r²SCAN+rVV10 barriers and other energies differed by a mean 0.018 eV (under 2%), and by at most 0.05 eV but for two reaction energies (0.13 and 0.28 eV), whose searches probably found different products. The other 2 weren't compared. RPBE has no dispersion term, so can put a state that dispersion binds, as it does a large adsorbed molecule, far too high. The methods' agreement is therefore also counted without it."], "members": [{"member": "0", "note": "Its path ends as Br (on 1 Ga) + H (on 1 As). It's to the lowest product found, which is at another bond or site than the path. The path's own is -1.24 eV in r²SCAN+rVV10.", "r²SCAN+rVV10": -1.45, "HSE06-D3(BJ)": -1.56, "rev-vdW-DF2": -1.3, "RPBE": -0.83}, {"member": "1", "note": "Its own record lists a doubt. On its path the gas has already split at other atoms by the path's start, at -1.41 eV in r²SCAN+rVV10, and the way on to the named cation is uphill. In its path's product the new halogen also bridges to a second cation, Ga50. Its path ends as *GaBr–Br + H (on 1 As), where Br63 is shared with Ga50.", "r²SCAN+rVV10": -0.55, "HSE06-D3(BJ)": -0.49, "rev-vdW-DF2": -0.54, "RPBE": -0.19}, {"member": "2", "note": "Other bonds changed too, so its value isn't this step's."}], "agreement": {"margin": 0.03, "all methods but RPBE": {"on_each_member's_sign": {"agree": 2, "disagree": 0}, "on_each_pair's_order": {"agree": 1, "disagree": 0}}, "all methods": {"on_each_member's_sign": {"agree": 2, "disagree": 0}, "on_each_pair's_order": {"agree": 1, "disagree": 0}}, "HSE06-D3(BJ) against r²SCAN+rVV10": {"on_each_member's_sign": {"agree": 2, "disagree": 0}, "on_each_pair's_order": {"agree": 1, "disagree": 0}, "mean_difference": -0.025, "mean_absolute_difference_as_percent_of_the_mean_size": 8.5, "mean_absolute_difference_in_changes_between_members_as_percent_of_their_mean_size": 18.9}, "rev-vdW-DF2 against r²SCAN+rVV10": {"on_each_member's_sign": {"agree": 2, "disagree": 0}, "on_each_pair's_order": {"agree": 1, "disagree": 0}, "mean_difference": 0.08, "mean_absolute_difference_as_percent_of_the_mean_size": 8.0, "mean_absolute_difference_in_changes_between_members_as_percent_of_their_mean_size": 15.6}, "RPBE against r²SCAN+rVV10": {"on_each_member's_sign": {"agree": 2, "disagree": 0}, "on_each_pair's_order": {"agree": 1, "disagree": 0}, "mean_difference": 0.49, "mean_absolute_difference_as_percent_of_the_mean_size": 49.0, "mean_absolute_difference_in_changes_between_members_as_percent_of_their_mean_size": 28.9}}}]}